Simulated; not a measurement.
{"material": "amorphous SiO₂/largely crystalline HfO₂ with an oxide layer of 75% Tb and 25% Ca", "family": "dipole layers between amorphous silica and largely crystalline hafnia", "design": {"dopant": "Tb", "codopant": "Ca", "share": 25}, "added_cations_1e14_per_cm2": {"Ca": 1.81, "Tb": 5.44}, "method": "Learned potentials made this structure. NEP89 quenched the two films, and PET-MAD relaxed them, and then, with every mass set to 25 u, melted the middle of the stack at 5000 K, held it at 3200 K for 4.5 ps, cooled it to 1400 K in 9 ps and then to 100 K, and relaxed it. r²SCAN in our DFT code at 500 eV (PAW, Γ point, dipole correction) then relaxed it for up to 12 steps, towards 0.12 eV/Å. Atoms tagged 0 stayed where the potentials put them, and those tagged 2 moved as one body. The undoped stacks' and crystalline oxides' values were calculated beforehand in our DFT code, with the same PAW files. A threshold shift is the vacuum step of a blank, which is the same stack with a layer of HfO₂, less this stack's. The learned potential is poor for open 4f shells, so it melted Y in place of Tb, and only the DFT relaxation tells the two apart. There Tb is trivalent, with its 4f electrons held in the core, so their levels are left out of the gap.", "check_against_measurements": "This method missed its check: for six elements, differences between mean shifts were 0.32 V off, where 0.25 was allowed and predicting no change gives 0.44. That supports a large change's direction, and not its size. The other quantities are unchecked. No measured shift was compared for Ca. No measured shift was compared for Tb.", "limits": "There is no silicon channel, gate metal or fixed charge, and the layer was put at the interface by hand. The potentials have no explicit long-range electrostatics. PET-MAD's energies favour large dipoles more than r²SCAN's do, so it probably exaggerates differences between layers. The slab's free faces can set its gap. The melt's height is fixed by an assumed volume for each oxide, which the added thickness mostly repeats.", "note": "This is one small glass. Its step scatters from glass to glass by 0.6 to 1.2 V, depending on the layer, so only the mean of many is a prediction. A state's shares are as our DFT code divides it among the atoms, and another division would give other shares.", "caution": "Some of these results are doubtful; see the notes after them.", "zero_of_the_shifts": "The blank only adds HfO₂ to HfO₂, which should shift nothing, yet its vacuum step lies 0.26 ± 0.05 V from that of the stack with no layer, for an unknown cause. So the zero of these shifts is unsure by about that much, and those from the blank were mostly more negative than the measured ones.", "threshold_shift_of_all_cells_V": {"mean": -0.544, "standard_error": 0.074, "cells": 127, "mean_from_the_stack_with_no_layer": -0.282}, "r2SCAN": {"vacuum_step_hafnia_less_silica_eV": -1.26, "slab_gap_eV": 4.49, "highest_filled_state_shares": {"O": 0.95, "Si": 0.0, "Hf": 0.04, "Tb": 0.0, "Ca": 0.0}, "lowest_empty_state_shares": {"O": 0.54, "Si": 0.02, "Hf": 0.29, "Tb": 0.1, "Ca": 0.05}, "threshold_shift_V": -0.739, "largest_force_left_eV_per_angstrom": 0.118, "dopants": {"Ca": {"effective_coordination_number": 4.23, "oxygen_bond_angstrom": 2.264, "share_of_its_oxygens_on_Si": 0.33, "share_of_its_oxygens_on_Hf": 0.67}, "Tb": {"effective_coordination_number": 5.22, "oxygen_bond_angstrom": 2.252, "share_of_its_oxygens_on_Si": 0.28, "share_of_its_oxygens_on_Hf": 0.68}}, "Si_O_Si_bridges": 44, "oxygens_on_one_Si": 8, "O_O_bonds": 0}, "HSE06_on_that_structure": {"vacuum_step_hafnia_less_silica_eV": -1.348, "slab_gap_eV": 5.551}, "structure_from_the_learned_potentials": {"cell_angstrom": [10.5, 10.5, 29.0], "elements": "O O O O Si O O Si O O O Si O O Si O O Si O O O O O O O O O O Si O Si O Si O O Si O Si O O O O Si O Si O O Si O O Si Si Si O O Si O O O O O Si Si O Si Si O Si Si Si O O O O O O O O O O O Hf Hf O Hf Hf O O O O O O O O O O O O O Hf O Hf O Hf O O O Hf O O O O Hf O O O O O Hf O Hf O Hf Hf Hf Hf Hf Hf Hf Hf O O O Hf Hf O O Hf O O O Hf O Hf Tb O O O Ca Tb O Tb Tb O O Ca O O O Tb Tb O O", "tags": "1011110101001111001100110100100110001000100101010101011100000001010010011121111122212121112221212222221212111222111122121121111121221222222211121111111111111111111", "positions_angstrom": [[1.193, 1.946, 9.849], [8.316, 8.392, 5.412], [3.134, 3.228, 11.178], [1.471, 1.455, 12.363], [1.663, 2.633, 11.259], [8.75, 4.58, 12.752], [6.318, 6.711, 5.234], [7.403, 7.901, 13.259], [1.421, 1.264, 5.488], [5.72, 0.186, 10.99], [6.534, 1.057, 5.913], [5.37, 5.598, 5.925], [3.654, 9.988, 9.967], [4.228, 4.942, 9.466], [10.203, 8.593, 13.119], [0.686, 3.877, 11.664], [9.181, 1.003, 5.554], [1.27, 0.757, 8.785], [6.449, 6.911, 14.076], [9.411, 2.096, 12.24], [0.269, 9.429, 5.688], [5.67, 9.144, 5.72], [10.053, 7.94, 11.644], [3.242, 7.558, 8.839], [2.613, 5.385, 7.529], [4.337, 9.163, 13.033], [7.86, 4.992, 8.09], [8.038, 2.604, 7.27], [4.476, 3.534, 10.308], [3.978, 0.631, 5.688], [2.709, 4.539, 6.144], [9.219, 6.324, 9.839], [2.607, 8.778, 9.748], [3.137, 3.019, 6.442], [5.168, 0.045, 7.986], [8.206, 8.943, 8.313], [1.294, 9.682, 9.325], [0.126, 0.5, 6.071], [1.202, 4.577, 5.552], [2.591, 0.856, 7.858], [5.693, 3.814, 11.287], [9.595, 8.329, 7.734], [6.825, 8.054, 5.995], [4.696, 2.116, 9.477], [2.78, 1.459, 6.357], [5.41, 0.988, 13.633], [8.992, 4.563, 5.75], [8.781, 7.533, 10.756], [10.44, 6.802, 5.76], [7.562, 7.12, 11.801], [10.389, 5.257, 6.233], [0.009, 1.199, 13.083], [3.793, 6.082, 8.369], [8.915, 7.942, 13.938], [9.161, 3.803, 10.105], [5.528, 10.277, 12.591], [3.939, 5.173, 5.257], [8.042, 10.459, 7.747], [7.034, 8.044, 7.624], [0.086, 0.824, 7.684], [4.993, 6.322, 7.326], [9.786, 8.22, 6.119], [7.77, 4.099, 6.74], [8.211, 8.796, 9.909], [9.235, 4.966, 8.959], [4.859, 0.486, 9.566], [6.305, 4.276, 6.082], [5.329, 0.082, 6.363], [9.568, 3.633, 11.695], [7.97, 1.132, 6.635], [10.423, 5.112, 7.867], [2.327, 7.996, 11.129], [4.967, 5.366, 18.007], [10.154, 1.748, 18.065], [5.799, 7.104, 23.712], [9.786, 5.344, 18.264], [9.901, 3.463, 20.087], [7.613, 1.716, 18.078], [2.037, 0.165, 19.866], [4.897, 8.949, 17.938], [8.562, 1.852, 21.95], [1.842, 8.849, 23.338], [4.428, 0.101, 22.239], [4.949, 1.973, 17.918], [9.675, 3.603, 22.239], [5.961, 5.385, 19.723], [5.84, 5.347, 21.756], [9.217, 3.521, 16.327], [0.784, 4.821, 15.113], [1.907, 7.067, 19.753], [8.241, 7.099, 23.764], [2.989, 0.1, 23.763], [3.313, 5.351, 21.951], [7.194, 3.828, 19.369], [0.548, 7.102, 23.71], [4.763, 3.579, 20.132], [5.799, 3.6, 23.714], [0.591, 8.849, 21.753], [2.989, 3.6, 23.766], [1.841, 5.35, 23.338], [8.24, 0.1, 23.763], [7.094, 8.849, 23.34], [7.254, 0.089, 19.97], [1.842, 1.848, 23.338], [1.898, 3.694, 19.778], [0.59, 5.351, 21.752], [10.042, 8.909, 18.106], [0.943, 8.896, 19.604], [9.915, 7.154, 20.09], [3.312, 1.852, 21.95], [8.564, 8.85, 21.949], [8.561, 5.351, 21.948], [2.635, 5.408, 15.434], [0.166, 1.535, 14.624], [3.165, 5.984, 13.533], [8.133, 6.43, 16.521], [8.24, 3.602, 23.766], [5.84, 1.842, 21.756], [8.795, 7.254, 18.247], [0.589, 1.841, 21.754], [2.848, 7.804, 12.957], [4.74, 0.159, 19.929], [7.092, 1.848, 23.34], [6.09, 8.879, 19.556], [3.478, 0.151, 18.157], [0.779, 5.411, 19.624], [0.958, 1.853, 19.668], [8.857, 3.409, 18.308], [4.427, 3.602, 22.243], [6.107, 1.867, 19.56], [2.989, 7.1, 23.764], [5.84, 8.848, 21.756], [9.986, 0.109, 20.124], [9.678, 0.101, 22.237], [7.092, 5.35, 23.341], [3.312, 8.85, 21.949], [0.549, 3.602, 23.708], [4.427, 7.102, 22.24], [5.8, 0.101, 23.712], [0.548, 0.101, 23.71], [2.198, 1.843, 17.89], [8.717, 0.068, 18.564], [4.749, 7.159, 20.1], [9.678, 7.101, 22.237], [5.008, 2.142, 15.45], [3.333, 3.584, 15.8], [2.132, 5.383, 17.573], [7.547, 8.988, 18.022], [4.915, 9.026, 15.563], [3.483, 3.659, 18.269], [6.873, 9.404, 13.063], [6.517, 4.874, 12.844], [9.194, 5.194, 15.062], [1.095, 8.18, 13.813], [10.037, 10.167, 12.935], [5.994, 5.856, 16.069], [6.234, 4.03, 14.783], [3.924, 0.334, 16.15], [3.838, 7.021, 15.928], [0.808, 2.677, 16.189], [3.448, 7.186, 18.185], [7.215, 6.956, 19.464], [2.263, 9.033, 18.002]]}, "structure_after_r2SCAN": {"cell_angstrom": [10.5, 10.5, 29.0], "elements": "O O O O Si O O Si O O O Si O O Si O O Si O O O O O O O O O O Si O Si O Si O O Si O Si O O O O Si O Si O O Si O O Si Si Si O O Si O O O O O Si Si O Si Si O Si Si Si O O O O O O O O O O O Hf Hf O Hf Hf O O O O O O O O O O O O O Hf O Hf O Hf O O O Hf O O O O Hf O O O O O Hf O Hf O Hf Hf Hf Hf Hf Hf Hf Hf O O O Hf Hf O O Hf O O O Hf O Hf Tb O O O Ca Tb O Tb Tb O O Ca O O O Tb Tb O O", "tags": "1011110101001111001100110100100110001000100101010101011100000001010010011121111122212121112221212222221212111222111122121121111121221222222211121111111111111111111", "positions_angstrom": [[1.205, 1.926, 9.881], [8.316, 8.392, 5.412], [3.141, 3.316, 11.142], [1.543, 1.713, 12.476], [1.666, 2.741, 11.227], [8.715, 4.709, 12.574], [6.318, 6.711, 5.234], [7.628, 8.23, 13.108], [1.421, 1.264, 5.488], [5.906, 0.443, 10.808], [6.534, 1.057, 5.913], [5.37, 5.598, 5.925], [3.747, 10.071, 9.98], [4.271, 4.996, 9.475], [10.522, 8.622, 12.944], [0.65, 3.977, 11.537], [9.181, 1.003, 5.554], [1.27, 0.757, 8.785], [6.519, 7.458, 13.929], [9.453, 2.142, 12.206], [0.269, 9.429, 5.688], [5.67, 9.144, 5.72], [10.274, 7.926, 11.5], [3.26, 7.563, 8.887], [2.613, 5.385, 7.529], [4.697, 9.456, 12.834], [7.86, 4.992, 8.09], [8.038, 2.604, 7.27], [4.497, 3.582, 10.287], [3.978, 0.631, 5.688], [2.709, 4.539, 6.144], [9.238, 6.322, 9.811], [2.708, 8.835, 9.809], [3.137, 3.019, 6.442], [5.168, 0.045, 7.986], [8.206, 8.943, 8.313], [1.367, 9.699, 9.357], [0.126, 0.5, 6.071], [1.202, 4.577, 5.552], [2.591, 0.856, 7.858], [5.716, 3.814, 11.278], [9.595, 8.329, 7.734], [6.825, 8.054, 5.995], [4.654, 2.218, 9.375], [2.78, 1.459, 6.357], [5.782, 1.178, 13.542], [8.992, 4.563, 5.75], [8.937, 7.582, 10.694], [10.44, 6.802, 5.76], [7.727, 7.248, 11.767], [10.389, 5.257, 6.233], [0.064, 1.258, 13.045], [3.793, 6.082, 8.369], [9.147, 8.127, 13.771], [9.122, 3.763, 10.038], [5.867, 10.554, 12.398], [3.939, 5.173, 5.257], [8.042, 10.459, 7.747], [7.034, 8.044, 7.624], [0.086, 0.824, 7.684], [4.993, 6.322, 7.326], [9.786, 8.22, 6.119], [7.77, 4.099, 6.74], [8.3, 8.843, 9.9], [9.235, 4.966, 8.959], [4.887, 0.602, 9.504], [6.305, 4.276, 6.082], [5.329, 0.082, 6.363], [9.538, 3.673, 11.624], [7.97, 1.132, 6.635], [10.423, 5.112, 7.867], [2.558, 8.188, 11.265], [5.033, 6.0, 17.585], [10.287, 2.318, 17.666], [5.957, 7.718, 23.275], [9.972, 5.927, 17.812], [10.03, 4.073, 19.654], [7.751, 2.317, 17.655], [2.174, 0.743, 19.476], [5.011, 9.529, 17.51], [8.719, 2.466, 21.513], [1.999, 9.463, 22.902], [4.586, 0.714, 21.802], [5.096, 2.528, 17.492], [9.833, 4.216, 21.802], [6.064, 6.005, 19.292], [5.998, 5.961, 21.319], [9.412, 3.993, 15.908], [0.971, 5.074, 14.594], [2.035, 7.644, 19.268], [8.399, 7.712, 23.328], [3.147, 0.714, 23.326], [3.47, 5.964, 21.514], [7.312, 4.483, 18.835], [0.706, 7.716, 23.274], [4.924, 4.177, 19.692], [5.957, 4.214, 23.277], [0.749, 9.462, 21.316], [3.147, 4.214, 23.329], [1.999, 5.964, 22.901], [8.398, 0.713, 23.326], [7.251, 9.463, 22.903], [7.4, 0.674, 19.52], [2.0, 2.462, 22.902], [2.027, 4.294, 19.343], [0.748, 5.964, 21.315], [10.158, 9.483, 17.669], [1.056, 9.484, 19.169], [10.044, 7.747, 19.651], [3.47, 2.465, 21.513], [8.721, 9.463, 21.512], [8.719, 5.965, 21.512], [2.729, 5.78, 15.017], [0.038, 1.497, 14.61], [3.8, 6.14, 13.193], [8.262, 6.86, 16.17], [8.398, 4.215, 23.329], [5.997, 2.456, 21.32], [8.92, 7.824, 17.815], [0.747, 2.455, 21.318], [3.296, 8.023, 13.064], [4.891, 0.762, 19.509], [7.25, 2.462, 22.904], [6.222, 9.462, 19.119], [3.592, 0.722, 17.768], [0.904, 5.995, 19.213], [1.093, 2.429, 19.254], [9.009, 4.012, 17.868], [4.584, 4.215, 21.806], [6.262, 2.463, 19.129], [3.147, 7.714, 23.327], [5.998, 9.462, 21.319], [10.121, 0.7, 19.681], [9.836, 0.715, 21.8], [7.25, 5.964, 22.904], [3.47, 9.464, 21.512], [0.707, 4.216, 23.271], [4.585, 7.716, 21.803], [5.957, 0.715, 23.275], [0.706, 0.714, 23.274], [2.327, 2.398, 17.511], [8.847, 0.649, 18.112], [4.871, 7.778, 19.65], [9.836, 7.715, 21.8], [5.201, 2.612, 15.142], [3.48, 4.02, 15.445], [2.291, 5.943, 17.037], [7.66, 9.568, 17.558], [5.17, 9.683, 15.21], [3.61, 4.227, 17.842], [7.282, 9.74, 12.725], [6.399, 5.302, 12.583], [9.369, 5.64, 14.628], [1.324, 8.069, 13.711], [10.41, 10.191, 12.702], [6.167, 6.317, 15.752], [6.37, 4.498, 14.528], [3.962, 0.88, 15.773], [3.73, 7.728, 15.263], [0.936, 2.994, 15.751], [3.522, 7.793, 17.662], [7.345, 7.552, 19.028], [2.348, 9.648, 17.576]]}, "notes_on_the_results": {"known_limit": "Where our DFT code holds a lanthanide's 4f shell in the core, it uses pslibrary's PAW files with an added f projector. That projector was set by agreement with VASP, so a repeat in VASP isn't wholly independent. "}, "run_times": ["melt and quench of 2 cells with the learned potential PET-MAD, 64 runs (163 atoms): 2,043 to 5,479 s each on 4 vCPUs (AMD EPYC, Intel Xeon).", "r²SCAN relaxation in our DFT code, 127 runs (163 atoms): 131 to 1,026 s each on 16 vCPUs (AMD EPYC, Intel Xeon).", "HSE06 single point in our DFT code, 4 runs (163 atoms): 568 to 912 s each on 16 vCPUs (AMD EPYC, Intel Xeon)."]}